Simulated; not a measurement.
{"formula": "ThCd2", "space_group": "P6/mmm", "property": "plasma frequency and Fermi velocity", "method": {"name": "r²SCAN", "program": "The DFT code and BoltzTraP2 26.3.1", "known_error": "In our tests on 28 metals, its plasma frequencies missed the measured ones by 13% in the median and were mostly too high, most of all in the magnets Fe and FeSn, at 1.7 and 2.6 times the measured."}, "notes": ["BoltzTraP2 interpolated the bands from 210 irreducible k-points. The sums over the Fermi surface are at 300 K, without spin–orbit coupling. The plasma frequency is Drude's, unscreened. All electrons are taken to have one mean free path λ, which isn't calculated. Correlations that make electrons heavier are left out."], "values": {"plasma_frequency_eV": 5.25, "rms_fermi_velocity_1e5_m_per_s": 6.2, "resistivity_times_mean_free_path_1e-16_ohm_m2": 11.5, "lowest_plasma_frequency_eV": 3.48, "highest_plasma_frequency_eV": 7.65, "resistivity_times_mean_free_path_along_best_axis_1e-16_ohm_m2": 5.7, "resistivity_times_mean_free_path_along_worst_axis_1e-16_ohm_m2": 23.6}, "structure": {"cell": {"a": 5.071, "c": 3.422}, "sites": [["Th", "1a", 0, 0, 0], ["Cd", "2d", "1/3", "2/3", 0.5]], "relaxed_in": "r²SCAN", "starting_structure": "a calculated one from the Materials Project"}, "ground_state": {"method": "r²SCAN", "program": "dft", "energy_above_hull_meV_per_atom": 0, "magnetic_order": "none"}, "notes_on_the_results": {"notes": ["The plasma frequency is 3.48 eV in the ab plane and 7.65 along c, with a root mean square of 5.25. On their own k-mesh, these sums have 0.70 states per eV and atom at the Fermi level.", "The resistivity times λ is 23.6 × 10⁻¹⁶ Ω m² in the ab plane and 5.70 along c, with a harmonic mean of 11.5."]}, "run_times": {"this_property": ["r²SCAN single point with band energies, 3 runs (3 atoms, 768 k-points): from 8 s (bands at 96 k-points) to 20 s (bands at 320 k-points) on 4 vCPUs, summing to 38 s.", "BoltzTraP2, band interpolation and Boltzmann transport, 2 runs (3 atoms, 5 bands): 10 s (96 irreducible k-points) and 12 s (210 irreducible k-points) on 4 vCPUs (AMD EPYC).", "Together these used 4.0 vCPU-minutes."]}}